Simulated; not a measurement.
{"step": "CO* → C* + O*", "covered_by": "Si*, 18 in the cell, or 14.5 a nm²", "face": "tetragonal WSi₂(112)", "about": "Part of a network of reactions for the thermal atomic layer deposition of WSi2 on itself. The slab was cut from the crystal at rev-vdW-DF2's lattice (a = 3.226, c = 7.858 Å), and is 8.4 Å thick, with its lowest 57% of atoms held and Si outermost. In rev-vdW-DF2 it had the lowest surface energy of 19 endings of 9 low-index faces that aren't polar, each in its smallest cell, at chemical potentials midway between those of the film's equilibria with its two neighbouring solids. In rev-vdW-DF2's tests of this slab with Cl, CO and an adatom, a finer k-mesh than the energies' moved an energy of adsorption by up to 0.005 eV (0.3%), a wider cell (where the site was the same) by 0.04 eV (2.4%), and more held layers by 0.09 eV (5.5%), where the percentages are of those energies' mean size. Its outer atoms shift off their symmetric places, in patterns that lie within 0.02 eV a cell of one another. The film is taken to be this form of the crystal, though it may grow in another, or be amorphous.", "method": "Plane-wave PAW DFT in our DFT code. rev-vdW-DF2 made the structures and vibrations, from starts that learned potentials proposed, and r²SCAN+rVV10, optB88-vdW and RPBE are single points on those structures. optB88-vdW is close kin to rev-vdW-DF2, so their agreement shows little. RPBE has no dispersion, so it binds large fragments too weakly, to the slab and to each other. A star marks what is adsorbed. Energies are electronic, with no zero-point energy unless they say so. PET-MAD ran with D3 dispersion. The slab is W24Si60, with its lowest 48 atoms held, in a cell of 1.24 nm² by 27.5 Å, with a dipole correction. Its k-mesh is 2×2 shifted for structures and 3×3 for energies, which are extrapolated from a Gaussian smearing of 0.2 eV. Each energy had a search for lower electronic states. rev-vdW-DF2's also tested for a magnet, and the other methods have spin only where it found one. In a bond or a structure the slab's atoms are marked (s) and the layer's (l), and z is from the slab's highest atom under the layer alone. Atoms count as bonded within 1.22 times the sum of their covalent radii plus 0.1 Å, and hollows of different stacking aren't told apart. Wavenumbers are with the slab held still, so by the reduced mass the stretch of a bond to one of its atoms is too low, by up to about half where that atom is much the lighter. The layer is held still too, so the stretch of a heavy atom's bond to one of its light atoms can be several times too low. The layer serves as the surface. Its atoms stay near their places in the lowest arrangement found in which all touch the slab, and none of the slab's moves by over about 1.8 Å. Each energy is taken against that layer alone. Whatever the equation names is added to the whole layer. Whether such a layer would form, or last at a process's temperature, isn't tested here. Each reactant and product is at its lowest found, in a cell of its own with the whole layer.", "the_layer_alone_in_rev-vdW-DF2": {"copies_by_their_bonds": {"Si to 1 Si": 7, "Si to 2 Si and 1 W": 6, "Si to 2 Si": 2, "Si to 1 Si and 1 W": 1, "Si to 3 Si and 1 W": 1, "Si to 3 Si": 1}, "contacts_of_bonding_length_between_copies": {"Si–Si": 27}, "it_rebuilds_the_face": "It moves atoms of the slab by up to about 1.4 Å."}, "search": "The learned potential PET-MAD began 18 scans and 40 guesses with the bonds half made, and refined the lowest. DFT tried 2 of its lowest paths, and a lower one may exist. Moves between sites are taken to be faster than the step.", "known_errors": ["Against 15 barriers of small molecules on Ru, Rh, Ir and NiAl, derived from measurements (three are those of functionals that match molecular beams, one of them RPBE), the mean absolute error was 0.41 eV (46% of the mean size) in rev-vdW-DF2, 0.50 (55%) in r²SCAN+rVV10, 0.35 (39%) in optB88-vdW and 0.16 (18%) in RPBE. On average rev-vdW-DF2 put the 7 from the gas 0.56 eV (77%) too low, the 5 splittings on the surface 0.29 eV (31%) too low and the 3 recombinations 0.28 eV (22%) too high. In rev-vdW-DF2, 29 differences between them of over 0.2 eV (0.87 on average) were 58% off, and 86% had the right sign. So rev-vdW-DF2 missed our pass mark (0.2 eV and 25%, with differences under 50% off and 85% right in sign). RPBE met it. Trends between faces are barely tested. No measured case had a halogen, a precursor or a large ligand, or was on Mo or a silicide.", "That check is of clean faces. Among spectators only two values were checked, water's binding among O on Ru and CO's barrier to burning among O on Rh (with 0.44 of a layer, against the measured 0.5), and the mean absolute error was 0.18 eV (20% of the mean size) in rev-vdW-DF2, 0.33 (37%) in r²SCAN+rVV10, 0.18 (21%) in optB88-vdW and 0.27 (30%) in RPBE. These are too few for a pass.", "A lower arrangement may exist. A fragment that is no step's reactant has seldom had such a start.", "Of 161 random states and tops on covered faces, a search twice as long from another seed found one lower by over 0.1 eV for 29 (18%), by 1.12 eV at most, and only a higher one for 25. It found one for 1 of the 2 that had none.", "In 14 random cases with no spin in the narrower cells, VASP's r²SCAN+rVV10 gave the saddles' heights over their two ends within 0.008 eV of this program's on average (1.0% of their mean size), and 0.04 eV at worst."], "outcome": "The top is a saddle that was converged on DFT's forces, with a negative curvature along its mode. DFT relaxations from its two sides gave the structures before and after it. Those could stop at 0.05 eV/Å, so either may be a shelf and no true minimum.", "top_above_the_reactants_eV": {"covered": {"rev-vdW-DF2": 0.32, "r²SCAN+rVV10": 0.36, "optB88-vdW": 0.25, "RPBE": 0.38, "range": "0.13 eV, 40% of their mean size (0.11 eV without RPBE)"}, "clean": {"rev-vdW-DF2": 0.88, "r²SCAN+rVV10": 0.74, "optB88-vdW": 0.86, "RPBE": 1.13}}, "top_above_the_free_molecule_eV": {"covered": {"rev-vdW-DF2": -0.82, "r²SCAN+rVV10": -1.09, "optB88-vdW": -0.93, "RPBE": -0.15, "range": "0.94 eV, 126% of their mean size (0.27 eV without RPBE)", "signs": "agree"}, "clean": {"rev-vdW-DF2": 0.03, "r²SCAN+rVV10": -0.08, "optB88-vdW": 0.04, "RPBE": 0.73}}, "top_above_the_products_eV": {"covered": {"rev-vdW-DF2": 2.55, "r²SCAN+rVV10": 2.8, "optB88-vdW": 2.63, "RPBE": 2.45, "range": "0.35 eV, 13% of their mean size (0.25 eV without RPBE)"}, "clean": {"rev-vdW-DF2": 1.59, "r²SCAN+rVV10": 1.7, "optB88-vdW": 1.64, "RPBE": 1.55}}, "reaction_energy_eV": {"covered": {"rev-vdW-DF2": -2.23, "r²SCAN+rVV10": -2.44, "optB88-vdW": -2.38, "RPBE": -2.07, "range": "0.37 eV, 16% of their mean size (0.21 eV without RPBE)", "signs": "agree"}, "clean": {"rev-vdW-DF2": -0.71, "r²SCAN+rVV10": -0.95, "optB88-vdW": -0.78, "RPBE": -0.42}}, "rise_of_the_top_from_the_clean_face_eV": {"rev-vdW-DF2": -0.85, "r²SCAN+rVV10": -1.01, "optB88-vdW": -0.97, "RPBE": -0.89, "range": "0.16 eV, 17% of their mean size (0.16 eV without RPBE)", "signs": "agree"}, "rates": {"about": "By transition-state theory, at kT/h over the highest in free energy of the top and the two sides, with no tunnelling, diffusion or count of equivalent paths. Where two fragments meet, a constant is per site, and is to be multiplied by both coverages. The adsorbate's atoms vibrate harmonically on a rigid slab, with imaginary modes and those under 50 cm⁻¹ raised to that, which understates the entropy of what is loosely bound. They leave out the layer's own vibrations and the entropy of its arrangements.", "°C": [200, 300, 400], "forward": {"rev-vdW-DF2_zero_point_change_to_the_top_eV": -0.03, "rev-vdW-DF2_prefactor_over_the_top_at_300_°C_per_s": "7.2e+12", "log10_rate_constant_per_s": {"rev-vdW-DF2": [9.7, 10.3, 10.7], "r²SCAN+rVV10": [9.3, 9.9, 10.4], "optB88-vdW": [10.5, 11.0, 11.3], "RPBE": [9.1, 9.8, 10.3], "range": [1.4, 1.2, 1.0], "range_without_RPBE": [1.2, 1.1, 0.9]}}, "backward": {"rev-vdW-DF2_zero_point_change_to_the_top_eV": -0.03, "rev-vdW-DF2_prefactor_over_the_top_at_300_°C_per_s": "7.2e+12", "log10_rate_constant_per_s": {"rev-vdW-DF2": [-14.0, -9.3, -6.0], "r²SCAN+rVV10": [-16.7, -11.5, -7.8], "optB88-vdW": [-14.9, -10.0, -6.6], "RPBE": [-12.9, -8.4, -5.2], "range": [3.8, 3.1, 2.6], "range_without_RPBE": [2.7, 2.2, 1.8]}}, "from_the_gas": {"about": "Of an ideal gas that is trapped at every collision, and then either leaves or takes this step, on 15 sites a nm².", "collisions_per_site_and_s_at_10_Pa": [15000.0, 14000.0, 13000.0], "log10_chance_per_collision": {"rev-vdW-DF2": [0.0, 0.0, 0.0], "r²SCAN+rVV10": [0.0, 0.0, 0.0], "optB88-vdW": [0.0, 0.0, 0.0], "RPBE": [-2.8, -3.0, -3.2], "range": [2.8, 3.0, 3.2], "range_without_RPBE": [0.0, 0.0, 0.0]}}}, "in_rev-vdW-DF2": {"apart": {"CO*": "C to 3 Si; O to 1 Si", "C*": "C to 3 Si", "O*": "O to 2 Si"}, "along_the_path": {"before": {"eV_against_the_top_on_the_structures_mesh": -0.31, "parting_C1–O2_Å": 1.49, "bonded": "C to 3 Si; O to 1 Si"}, "top": {"eV_against_the_top_on_the_structures_mesh": 0.0, "parting_C1–O2_Å": 1.64, "bonded": "C to 3 Si; O to 2 Si"}, "after": {"eV_against_the_top_on_the_structures_mesh": -2.44, "parting_C1–O2_Å": 2.52, "bonded": "C to 4 Si; O to 2 Si"}}, "at_the_top": {"bonds_to_the_slab_Å": {"C1–Si(l)": [1.83, 1.87, 1.87], "O2–Si(l)": [1.76, 2.16]}, "own_bonds_Å": {"C1–O2": 1.64}, "bader_charge_e": -2.84, "bader_charges_e": {"C1": -1.71, "O2": -1.13}, "work_function_eV": {"the_layer_alone": 4.77, "with_it": 4.71}, "wavenumbers_cm-1": "88i 262 350 584 700 817", "structure_Å": "C1 0.00 0.00 1.74; O2 0.04 -0.37 3.33; Si(l) 1.69 -0.66 1.97; Si(l) -0.62 1.69 1.23; Si(l) -1.16 -1.29 2.43"}}, "doubts": ["Some of these results are doubtful; see the notes after them."], "notes_on_the_results": {"doubts": ["CO* moves an atom of the slab or the layer by 0.78 Å, so it doesn't simply lie on the face as that was cut.", "C* on the clean face moves distant atoms of the slab by up to 0.41 Å, so its energy may include a change of the face itself.", "O* moves an atom of the slab or the layer by 1.11 Å, so it doesn't simply lie on the face as that was cut.", "In rev-vdW-DF2 1 of 4 starts of O* didn't stay as they were. The lowest of those moved an atom of the surface by 1.7 Å, 0.62 eV above the given state.", "O* on the clean face moves distant atoms of the slab by up to 0.49 Å, so its energy may include a change of the face itself.", "The top moves an atom of the slab or the layer by 0.81 Å, so it doesn't simply lie on the face as that was cut.", "The clean face's top moves distant atoms of the slab by up to 0.54 Å, so its energy may include a change of the face itself."]}, "run_times": ["a search for a fragment's layers with the learned potential PET-MAD (113 atoms): 3,032 s on 16 vCPUs (AMD EPYC).", "anneals by molecular dynamics, and relaxations with a learned potential, and not DFT (102 atoms): 103 s on one shared H100.", "relaxations with a learned potential, and not DFT (102 atoms): 2 s on one shared H100.", "rev-vdW-DF2 relaxation of a slab in our DFT code, 5 runs (102 atoms): 54 to 123 s each on 16 vCPUs (AMD EPYC).", "rev-vdW-DF2 single point on a slab in our DFT code, with a search for lower electronic states, 4 runs (102 to 104 atoms): 28 to 286 s each on 16 vCPUs (AMD EPYC).", "a search for a fragment's poses with the learned potential PET-MAD (104 atoms): 289 s on 16 vCPUs (Intel Xeon).", "a search for a step's saddles with the learned potential PET-MAD (104 atoms): 1,495 s on 16 vCPUs (AMD EPYC).", "rev-vdW-DF2 search for a saddle and its ends in our DFT code, with the learned potential PET-MAD choosing the steps (104 atoms): 1,305 s on 16 vCPUs (Intel Xeon).", "r²SCAN+rVV10 single point on a slab in our DFT code, with a search for lower electronic states, 2 runs (102 to 104 atoms): 136 to 154 s each on 16 vCPUs (AMD EPYC).", "optB88-vdW single point on a slab in our DFT code, with a search for lower electronic states, 2 runs (102 to 104 atoms): 45 to 57 s each on 16 vCPUs (AMD EPYC).", "RPBE single point on a slab in our DFT code, with a search for lower electronic states, 2 runs (102 to 104 atoms): 37 to 51 s each on 16 vCPUs (AMD EPYC).", "rev-vdW-DF2 force constants of an adsorbate by finite differences in our DFT code (104 atoms): 415 s on 16 vCPUs (Intel Xeon)."]}